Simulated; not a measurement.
{"formula": "Tb2GeB2O8", "space_group": "Pbcn", "property": "Bader charges", "method": {"name": "r²SCAN, with Bader's analysis of the density", "program": "our DFT code", "known_error": "In our tests on ten compounds of lanthanides with 4f in the core, our DFT code's charge on the lanthanide was 0.03 to 0.08 e higher than VASP's, and no other element's differed by more."}, "notes": ["Sites are numbered by element in the order of the structure's list, and are given only where an element's atoms differ by 0.05 e or more.", "A Bader charge is not an oxidation state: in a salt it's usually smaller, and in an alloy it also counts how the atoms share the space.", "Our own script averages the atoms' charges, and gives any maximum of the density on a bond between two like atoms of a non-metal or metalloid to those atoms.", "The remaining notes are on the crystal's structure and ground state.", "Tb is calculated as trivalent, with its 4f electrons held in the core, so their moment and levels are left out. Its PAW file is pslibrary's, regenerated with an added f projector that was set by agreement with VASP.", "Tb's filled 4f level can really lie above the anions' bands, and narrow the gap greatly.", "The gap in r²SCAN is usually too narrow, unless a real 4f level lies inside it."], "values": {"mean_charges_e": {"Tb": 2.27, "Ge": 2.48, "B": 2.42, "O": -1.48}, "charges_of_unlike_sites_e": {"O1": -1.34, "O2": -1.45, "O3": -1.54, "O4": -1.61}, "mean_basin_volumes_Å3": {"Tb": 13.5, "Ge": 7.4, "B": 1.2, "O": 12.4}}, "structure": {"cell": {"a": 13.43, "b": 4.39, "c": 9.239}, "sites": [["Tb", "8d", 0.1401, 0.0413, 0.0256], ["Ge", "4c", 0, 0.5734, 0.25], ["B", "8d", 0.2002, 0.4698, 0.2971], ["O", "8d", 0.0043, 0.2034, 0.9033], ["O", "8d", 0.107, 0.3386, 0.2324], ["O", "8d", 0.1921, 0.4622, 0.4522], ["O", "8d", 0.2143, 0.2141, 0.7418]], "relaxed_in": "r²SCAN", "starting_structure": "a measured one from the Crystallography Open Database"}, "ground_state": {"method": "r²SCAN", "program": "our DFT code", "energy_above_hull_meV_per_atom": 0, "magnetic_order_without_4f_moments": "none"}, "run_times": {"this_property": ["Our DFT code, r²SCAN single point with Bader charges (52 atoms, 72 k-points): 59 s on 16 vCPUs (AMD EPYC)."]}}